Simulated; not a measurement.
{"formula": "Ca2AlCrO5", "space_group": "Ima2", "property": "magnetocrystalline anisotropy and orbital moments", "method": {"name": "r²SCAN with spin–orbit coupling, in the projected form, by second variation, without the spins' canting", "program": "dft", "known_error": "On insulators with first-row d³ or high-spin d⁵ ions in our tests, it missed the measured anisotropy by up to 0.35 meV per magnetic atom. On eight of those in the DFT code, second variation missed by up to 0.13 meV, which was half of that crystal's measured value, and gave the wrong sign for one with a tiny anisotropy. r²SCAN has no unique form for spins that can tilt. On 60 random magnets with small cells, in the DFT code but with older PAW data and coarser k-meshes, the spin–orbit part in its multicollinear form, which we trust less, differed from the projected form's by a median of 21%, and had the other sign for 6."}, "notes": ["These values belong to the calculated collinear order, which may well not be the real one, and another order would have others.", "In the calculated order, spins are opposed in all of the Cr–Cr pairs at 3.87 Å and in none at 5.34 Å. The real crystal's pattern can be another.", "Spin–orbit coupling is added to the collinear state by second variation. In r²SCAN the spin moments within atomic spheres are Cr ±2.31 μB. This calculation leaves out the U, so its moments and gap differ from the ground state's. Without spin–orbit coupling, and on a rough k-mesh, the gap is about 2.2 eV.", "The anisotropy is for 0 K, and includes the dipolar energy. We haven't tested the orbital moments against measurements.", "The remaining notes are on the crystal's structure and ground state.", "In our tests on oxides, the gap in r²SCAN with a U missed measured ones by 0.5 eV on average, and was about as often too wide as too narrow.", "r²SCAN+U can choose the wrong magnetic order, or give one to a crystal that really has none."], "caution": "Some of these results are doubtful; see the notes after them.", "values": {"anisotropy_constant_MJ_per_m3": 0.025, "anisotropy_energy_meV_per_magnetic_atom": 0.016, "easy_axis": "c", "hard_axis": "b", "direction_is_clear_of_the_known_error": false, "orbital_moments_μB": {"spins along c": {"Cr": -0.025}, "spins along a": {"Cr": -0.02}}}, "structure": {"cell": {"a": 14.132, "b": 5.616, "c": 5.336}, "sites": [["Ca", "8c", 0.1078, 0.031, 0], ["Al", "4b", 0.25, 0.578, 0.0391], ["Cr", "4a", 0, 0, 0.4906], ["O", "4b", 0.25, 0.6477, 0.3687], ["O", "8c", 0.0151, 0.7471, 0.243], ["O", "8c", 0.144, 0.0686, 0.474]], "relaxed_in": "r²SCAN+U (U = 1 eV on Cr)", "starting_structure": "a calculated one from the Materials Project"}, "ground_state": {"method": "r²SCAN+U", "program": "dft", "energy_above_hull_meV_per_atom": 2, "magnetic_order": "antiferromagnetic"}, "notes_on_the_results": {"notes": ["The easiest direction comes out as c. Spins along a cost 0.0165 meV per magnetic atom more, and along b, the hardest, 0.0432. The barrier between the first two is K = 0.0249 MJ/m³. K is less than semilocal functionals usually miss by in an insulator, so which direction is easier isn't settled.", "In meV per magnetic atom, the energy along a less that along c is made of +0.0276 from spin–orbit coupling in second variation and −0.0112 from the dipolar fields between the atoms (without a sample's shape). Half the change in each element's spin–orbit energy is Ca +0.0009, Al +0.0001, Cr +0.0300, O −0.0029. That splits what two elements cause together equally between them, and would add up to the first part if second order were exact.", "Orbital moments are means over a site's atoms, projected on orthogonalised (Löwdin) atomic orbitals, in second variation, and positive where parallel to the atom's spin.", "The dipolar part is summed over the spin density of the run without spin–orbit coupling. It leaves out each atom's field on itself, taking an atom to be all the points that lie nearest to it. With touching spheres as the atoms, it would be −0.0137 meV per magnetic atom, in place of −0.0112.", "In its projected form, r²SCAN sees the spin density only along the direction that is being tested, so a tilt of the spins away from that direction has no exchange field. Symmetry lets the spins cant when they lie along some of these directions. The projected form leaves out the energy of that canting, which can exceed the whole anisotropy, and reverse its sign. Second variation in the multicollinear form, which includes canting but can also give an ion a false anisotropy, above all one of spin ½, would make the whole energy along a less that along c −0.0089 meV per magnetic atom, in place of +0.0165, and a the easiest direction.", "The finest k-mesh has 384 points, with a smearing of 0.05 eV. The directions are compared by their free energies at that smearing. The PAW data and the cutoff, of 594 eV, are the defaults of the DFT code."]}, "run_times": {"this_property": ["r²SCAN single point (18 atoms, 48 k-points, spin-polarised): 62 s on 4 vCPUs (Intel Xeon).", "NumPy and SciPy, dipolar sum over the spin density: 26 s on 4 vCPUs (Intel Xeon).", "r²SCAN single point with force-theorem magnetic anisotropy, continued from the converged state, 3 runs (18 atoms, 48 k-points, spin-polarised): from 2.6 min to 10 min (384-point k-mesh for the non-self-consistent bands) on 4 vCPUs (Intel Xeon), summing to 23 min.", "Together these used 97 vCPU-minutes."]}}